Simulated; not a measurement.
{"formula": "Ba7Ca2Mn3Cr2O20", "space_group": "C2/m", "property": "a calculation that gave no result", "of": {"calculation": "the electrons' response", "settings": {"functional": "hse06"}}, "method": {"name": "the electrons' response in HSE06, for the crystal as relaxed in r²SCAN+U (U = 1.7 eV on Mn and 1 eV on Cr)", "program": "dft"}, "notes": ["The remaining notes are on the crystal's structure and ground state.", "In our tests on oxides, the gap in r²SCAN with a U missed measured ones by 0.5 eV on average, and was about as often too wide as too narrow.", "r²SCAN+U can choose the wrong magnetic order, or give one to a crystal that really has none.", "With a U, an order of the d orbitals can distort a crystal far more than it really does."], "structure": {"cell": {"a": 10.091, "b": 5.83, "c": 17.488, "beta": 101.14}, "sites": [["Ba", "2a", 0, 0, 0], ["Ba", "4i", 0.1456, 0, 0.437], ["Ba", "4i", 0.2271, 0, 0.6801], ["Ba", "4i", 0.388, 0, 0.1652], ["Ca", "4i", 0.0739, 0, 0.2235], ["Mn", "2d", 0, 0.5, 0.5], ["Mn", "4i", 0.4508, 0, 0.3529], ["Cr", "4i", 0.303, 0, 0.909], ["O", "4i", 0.1317, 0, 0.8743], ["O", "4i", 0.278, 0, 0.293], ["O", "4i", 0.3289, 0, 0.0059], ["O", "4i", 0.3769, 0, 0.5698], ["O", "8j", 0.0072, 0.2708, 0.293], ["O", "8j", 0.0966, 0.2804, 0.5698], ["O", "8j", 0.1289, 0.2649, 0.1271]], "relaxed_in": "r²SCAN+U (U = 1.7 eV on Mn and 1 eV on Cr)", "starting_structure": "a calculated one from the Materials Project"}, "ground_state": {"method": "r²SCAN+U", "program": "dft", "energy_above_hull_meV_per_atom": 0, "magnetic_order": "antiferromagnetic"}, "notes_on_the_results": {"notes": ["It was stopped before it finished.", "The remaining notes are on the crystal's structure and ground state.", "The crystal's relaxation began in space group R-3m with 34 atoms in the primitive cell, and didn't keep that symmetry."]}, "run_times": {"this_calculation": ["HSE06 single point, unfinished (68 atoms, 15 k-points, spin-polarised): 5.0 h on 16 vCPUs (AMD EPYC)."]}}